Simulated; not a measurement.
{"step": "CHCCHCHCHC* → CHCCH* + CHCHC*", "face": "IrSi(011)", "about": "Part of a network of reactions for the thermal atomic layer deposition of IrSi on itself. The slab was cut from the crystal at rev-vdW-DF2's lattice (a = 5.556, b = 3.295, c = 6.265 Å), and is 7.4 Å thick, with its lowest 50% of atoms held and Si outermost. In rev-vdW-DF2 it had the lowest surface energy, by only 1 to 3%, of 38 endings of 9 low-index faces that aren't polar, each in its smallest cell, at chemical potentials midway between those of the film's equilibria with its two neighbouring solids. In rev-vdW-DF2's tests of this slab with Cl, CO and an adatom, a finer k-mesh than the energies' moved an energy of adsorption by up to 0.03 eV (1.6%), and more held layers by 0.07 eV (4.1%), where the percentages are of those energies' mean size.", "method": "Plane-wave PAW DFT in our DFT code. rev-vdW-DF2 made the structures and vibrations, from starts that learned potentials proposed, and r²SCAN+rVV10, optB88-vdW and RPBE are single points on those structures. optB88-vdW is close kin to rev-vdW-DF2, so their agreement shows little, and RPBE has no dispersion, so it binds large fragments too weakly. A star marks what is adsorbed. Each fragment is alone in its cell on a clean face, where a film that grows is crowded and rough. Energies are electronic, with no zero-point energy unless they say so. The slab is Ir48Si48, with its lowest 48 atoms held, in a cell of 1.57 nm² by 25 Å, with a dipole correction. Its k-mesh is 2×2 shifted for structures and 2×2 shifted for energies, which are extrapolated from a Gaussian smearing of 0.2 eV. Each energy had a search for lower electronic states. rev-vdW-DF2's also tested for a magnet, and the other methods have spin only where it found one. Wavenumbers are with the slab held still, so by the reduced mass the stretch of a bond to one of its atoms is too low, by up to about half where that atom is much the lighter. Reactants and products are each at their lowest found, and apart, from runs that aren't among those timed here. Atoms count as bonded within 1.22 times the sum of their covalent radii plus 0.1 Å, and hollows of different stacking aren't told apart.", "search": "The learned potential PET-MAD began 18 scans and 40 guesses with the bonds half made, and refined the lowest, which it also tried at 24 other places. Another learned potential climbed from 32 copies of the lowest tops. DFT tried 4 of the lowest paths, and a lower one may exist. Moves between sites and conformers are taken to be faster than the step. One calculator jumped between all these structures, which is the likely cause of any warning on its trajectory's energy.", "known_errors": ["Against 15 barriers of small molecules on Ru, Rh, Ir and NiAl, derived from measurements (three are those of functionals that match molecular beams, one of them RPBE), the mean absolute error was 0.41 eV (46% of the mean size) in rev-vdW-DF2, 0.50 (55%) in r²SCAN+rVV10, 0.35 (39%) in optB88-vdW and 0.16 (18%) in RPBE. On average rev-vdW-DF2 put the 7 from the gas 0.56 eV (77%) too low, the 5 splittings on the surface 0.29 eV (31%) too low and the 3 recombinations 0.28 eV (22%) too high. In rev-vdW-DF2, 29 differences between them of over 0.2 eV (0.87 on average) were 58% off, and 86% had the right sign. So rev-vdW-DF2 missed our pass mark (0.2 eV and 25%, with differences under 50% off and 85% right in sign). RPBE met it. Trends between faces are barely tested. No measured case had a halogen, a precursor or a large ligand, or was on Mo or a silicide.", "A random 162 steps were searched again on PET-MAD alone, about three times as hard and from another seed. In rev-vdW-DF2 its top was over 0.1 eV lower (about 14% of a typical barrier) in 24, and that much higher in 11. Only 10 of the lower ones were converged saddles that lead to the products, and those were at most 0.5 eV lower.", "As a test of the program alone, VASP made r²SCAN+rVV10 single points on the same structures for 1099 steps of smaller fragments without spin. Its barriers differed from our DFT code's by a mean 0.004 eV (0.6% of their mean size), and by at most 0.03."], "outcome": "The top is a saddle that was converged on DFT's forces, with a negative curvature along its mode. DFT relaxations from its two sides gave the structures before and after it. Those could stop at 0.05 eV/Å, so either may be a shelf and no true minimum.", "top_above_the_reactants_eV": {"rev-vdW-DF2": 1.35, "r²SCAN+rVV10": 1.6, "optB88-vdW": 1.32, "RPBE": 1.55, "range": "0.28 eV, 19% of their mean size (0.28 eV without RPBE)"}, "reaction_energy_eV": {"rev-vdW-DF2": 0.19, "r²SCAN+rVV10": 0.31, "optB88-vdW": 0.27, "RPBE": 0.34, "range": "0.15 eV, 54% of their mean size (0.12 eV without RPBE)", "signs": "agree"}, "rates": {"about": "By transition-state theory, at kT/h over the highest in free energy of the top and the two sides, with no tunnelling, diffusion or count of equivalent paths. Where two fragments meet, a constant is per site, and is to be multiplied by both coverages. The adsorbate's atoms vibrate harmonically on a rigid slab, with imaginary modes and those under 50 cm⁻¹ raised to that, which understates the entropy of what is loosely bound.", "°C": [200, 300, 400], "forward": {"rev-vdW-DF2_zero_point_change_to_the_top_eV": -0.13, "rev-vdW-DF2_prefactor_over_the_top_at_300_°C_per_s": "3.9e+12", "log10_rate_constant_per_s": {"rev-vdW-DF2": [-0.5, 1.9, 3.5], "r²SCAN+rVV10": [-3.2, -0.3, 1.6], "optB88-vdW": [-0.2, 2.1, 3.7], "RPBE": [-2.6, 0.1, 2.1], "range": [3.0, 2.4, 2.1], "range_without_RPBE": [3.0, 2.4, 2.1]}}, "backward": {"rev-vdW-DF2_zero_point_change_to_the_top_eV": -0.04, "rev-vdW-DF2_prefactor_over_the_top_at_300_°C_per_s": "9.3e+12", "log10_rate_constant_per_s": {"rev-vdW-DF2": [1.0, 3.1, 4.6], "r²SCAN+rVV10": [-0.5, 1.9, 3.6], "optB88-vdW": [2.0, 4.0, 5.4], "RPBE": [0.5, 2.7, 4.2], "range": [2.5, 2.1, 1.8], "range_without_RPBE": [2.5, 2.1, 1.8]}}}, "in_rev-vdW-DF2": {"apart": {"CHCCHCHCHC*": "C to 1 Ir and 1 Si (×3)", "CHCCH*": "C to 1 Ir and 1 Si (×2); C to 2 Ir", "CHCHC*": "C to 2 Ir; C to 1 Si"}, "along_the_path": {"before": {"eV_against_the_top_on_the_structures_mesh": -0.95, "parting_C4–C6_Å": 1.57, "bonded": "C to 2 Ir; C to 1 Si (×2); C to 1 Ir and 1 Si; C to 1 Ir"}, "top": {"eV_against_the_top_on_the_structures_mesh": 0.0, "parting_C4–C6_Å": 2.41, "bonded": "C to 2 Ir; C to 1 Si (×2); C to 1 Ir and 1 Si; C to 1 Ir"}, "after": {"eV_against_the_top_on_the_structures_mesh": -0.47, "parting_C4–C6_Å": 3.77, "bonded": "C to 2 Ir; C to 1 Si (×2); C to 1 Ir and 1 Si; C to 1 Ir"}}, "at_the_top": {"bonds_to_the_slab_Å": {"C1–Ir(s)": [1.96, 2.02], "C4–Si(s)": [1.92], "C6–Si(s)": [1.89], "C8–Ir(s)": [2.06], "C8–Si(s)": [2.39], "C9–Ir(s)": [2.0]}, "own_bonds_Å": {"C1–C2": 1.39, "C2–C4": 1.4, "C6–C8": 1.41, "C8–C9": 1.38}, "bader_charge_e": -1.72, "bader_charges_e": {"C1": -0.32, "C2": 0.01, "C4": -0.62, "C6": -0.66, "C8": -0.18, "C9": -0.15}, "work_function_eV": {"clean": 4.95, "with_it": 4.47}, "d_band_centre_of_the_bonded_atoms_when_clean_eV": -2.11, "largest_move_of_a_slab_atom_Å": 0.36, "wavenumbers_cm-1": "325i 178 185 238 287 352 418 442 453 476 532 566 648 687 721 738 777 887 1031 1039 1083 1110 1170 1274 1341 1395 3006 3008 3024 3041", "structure_Å": "C1 0.00 0.00 0.75; C2 -0.61 0.00 2.00; H3 -0.06 -0.26 2.91; C4 -1.99 0.28 1.99; H5 -2.56 0.18 2.92; C6 -2.16 2.67 1.78; H7 -2.00 3.08 2.79; C8 -3.40 2.71 1.13; C9 -4.55 3.45 1.30; H10 -4.93 3.78 2.27; Ir(s) -0.65 0.91 -0.93; Ir(s) 1.36 -0.91 -0.33; Si(s) -2.67 -0.14 0.24; Si(s) -1.24 3.05 0.16; Ir(s) -3.42 1.92 -0.78; Ir(s) -5.33 3.94 -0.47"}}, "run_times": ["a search for a fragment's poses with the learned potential PET-MAD (106 atoms): 610 s on 16 vCPUs (AMD EPYC).", "a search for a step's saddles with the learned potential PET-MAD (106 atoms): 1,377 s on 16 vCPUs (AMD EPYC).", "rev-vdW-DF2 search for a saddle and its ends in our DFT code, with the learned potential PET-MAD choosing the steps, 2 runs (106 atoms): 611 to 1,145 s each on 16 vCPUs (AMD EPYC, Intel Xeon).", "rev-vdW-DF2 relaxation of a slab in our DFT code (96 atoms): 55 s on 16 vCPUs (AMD EPYC).", "rev-vdW-DF2 single point on a slab in our DFT code, with a search for lower electronic states, 3 runs (96 to 106 atoms): 29 to 671 s each on 16 vCPUs (AMD EPYC, Intel Xeon).", "r²SCAN+rVV10 single point on a slab in our DFT code, with a search for lower electronic states, 2 runs (96 to 106 atoms): 116 to 149 s each on 16 vCPUs (AMD EPYC).", "optB88-vdW single point on a slab in our DFT code, with a search for lower electronic states, 2 runs (96 to 106 atoms): 31 to 60 s each on 16 vCPUs (AMD EPYC, Intel Xeon).", "RPBE single point on a slab in our DFT code, with a search for lower electronic states, 2 runs (96 to 106 atoms): 21 to 66 s each on 16 vCPUs (AMD EPYC, Intel Xeon).", "searches for saddles and their ends with a learned potential, and not DFT (106 atoms): 7 s on one shared H100.", "rev-vdW-DF2 force constants of an adsorbate by finite differences in our DFT code, 2 runs (106 atoms): 683 to 822 s each on 16 vCPUs (AMD EPYC, Intel Xeon)."]}